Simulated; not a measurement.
{"material": "amorphous Ge₂₀As₁₉Te₆₁", "nominal_atomic_percent": {"As": 19.0, "Ge": 20.0, "Te": 61.0}, "how_its_cells_were_made": "A learned potential (a NEP) cooled 6 melts of about 100 atoms (starting temperature 1200 K) at 0.7 K/ps, under 0.3 GPa, and another, PET-MAD, annealed them. VASP, in r²SCAN+rVV10 without spin, then relaxed each glass's atoms and volume at 0 K. The melts were cooled under a load, which was chosen to bring six trial glasses near their measured densities. So fast a quench leaves more disorder than a real glass has, and the composition may really crystallise or unmix.", "cells": 6, "density": {"method": "The volume that VASP's r²SCAN+rVV10 gave after the learned potential's quench.", "known_error": "It was about 4% under the measured density in 32 chalcogenide glasses and films.", "g_per_cm3": 5.38}, "thermal_conductivity": {"method": "Calculated by the harmonic theory of Allen and Feldman, in r²SCAN+rVV10 without spin, by our plane-wave PAW DFT code. That relaxed each cell's atoms again at its volume, to 0.003 eV/Å, and found its force constants by perturbation theory, at 300 eV and Γ. They were interpolated to 4×4×4 wavevectors, with the long-ranged forces of the Born charges. Those forces are left out in cells 1, 2, 4 and 6, where the filled and empty levels at that k-point, which may be a defect's, lie within 0.5 eV, and the levels there are smeared by 0.05 eV. A mode's diffusivity sums its couplings to the others by the heat flux, and we gave that sum's delta function a Gaussian's standard deviation of 0.29 to 0.31 meV, which is four spacings of the lower half of the modes. The modes have Bose–Einstein statistics, and the structure is frozen at every temperature. Anharmonicity, the long free paths of sound waves, any electrons' heat and a film's interfaces are left out.", "known_error": "It usually reads low, and it failed its check on changes. For about 35 chalcogenide glasses and films at room temperature, it gave a median of about 0.75 of the measured value, and 0.6 to 1.15 for eight in ten. Most bulk selenides read about 0.7, as did Ge₂Sb₂Te₅, the best-measured film, while one laboratory's films and two Te-rich glasses mostly read high. It followed the changes among bulk Ge–Ga–Se glasses, but among like tellurides it did worse than assuming none. Other temperatures are unchecked, and many such glasses soften or crystallise below 600 K.", "numerical_tests": "In tests on about ten chalcogenide cells, another k-point moved the value at 300 K by up to 4%, and the recommended 500 eV by about 1% at most. Leaving out the Born charges' forces lowered it by 2 to 6%. VASP's force constants, with our own sum, gave 7% more in one cell. Twice the atoms moved GeSe₂'s by −1 ± 3%.", "cautions": ["Some of these results are doubtful; see the notes after them."], "at_300_k_w_per_m_k": 0.139, "its_standard_error_over_the_cells": 0.003, "by_cell_at_300_k_w_per_m_k": {"1": 0.133, "2": 0.153, "3": 0.141, "4": 0.141, "5": 0.131, "6": 0.132}, "thermal_diffusivity_at_300_k_mm2_per_s": 0.114, "by_temperature_w_per_m_k": {"100 K": 0.13, "150 K": 0.135, "200 K": 0.137, "250 K": 0.138, "300 K": 0.139, "400 K": 0.139, "500 K": 0.139, "600 K": 0.14}, "notes_on_the_results": {"cautions": ["In cells 2 and 4, some interpolated modes away from Γ are imaginary, and are left out.", "In cell 2, halving or doubling the Gaussian changes the value at 300 K by 12%.", "In cell 2, halving or doubling the Gaussian changes the value at 100 K by 13%."]}}, "minimum_thermal_conductivity": {"method": "Cahill and Pohl's formula, for comparison, with the speeds of sound from Voigt's averages of VASP's r²SCAN+rVV10 elastic constants. For those a learned potential proposed how the ions follow a strain.", "known_error": "It reads high. For about 35 chalcogenides, the value at 300 K was a median 1.3 times the measured one, and 1.1 to 2.1 for eight in ten. Such cells' Young's moduli average about 14% under the measured ones, so the speeds are probably a little low.", "longitudinal_and_transverse_speeds_km_per_s": [2.37, 1.28], "at_300_k_w_per_m_k": 0.26, "at_high_temperature_w_per_m_k": 0.27}, "thermodynamics": {"method": "Our harmonic sums over the same r²SCAN+rVV10 modes of our DFT code, at constant volume.", "known_error": "They weren't checked against measurements. They leave out anharmonicity, expansion, the glass transition and the configurational entropy.", "heat_capacity_j_per_g_k": {"100 K": 0.183, "150 K": 0.207, "200 K": 0.218, "250 K": 0.223, "300 K": 0.226, "400 K": 0.23, "500 K": 0.231, "600 K": 0.232}, "vibrational_entropy_at_300_k_j_per_k_and_mole_of_atoms": 46.3, "zero_point_energy_mev_per_atom": 20.9}, "vibrations": {"method": "Our sums over the same harmonic r²SCAN+rVV10 modes and Allen–Feldman diffusivities of our DFT code, with the cells pooled. A participation ratio is 1 where all atoms share a mode's energy equally.", "known_error": "They weren't checked against measurements. In four cells of various glasses, VASP's wavenumbers agreed within about 5 cm⁻¹ (root mean square). So small a cell describes the lowest band poorly, and overstates a localised mode's participation ratio.", "columns": ["per cent of the modes", "their mean diffusivity in mm²/s", "per cent of the conductivity at 300 K", "their mean participation ratio at Γ", "per cent of the infrared intensity at Γ, by the Born charges of cells 3 and 5"], "by_wavenumber_per_cm": {"0 to 20": [2.9, 0.53, 14.0, 0.34, 0.9], "20 to 40": [11.1, 0.273, 27.5, 0.44, 4.0], "40 to 60": [14.7, 0.187, 24.8, 0.44, 8.1], "60 to 80": [14.8, 0.135, 18.0, 0.44, 10.4], "80 to 100": [10.7, 0.086, 8.2, 0.37, 8.9], "100 to 120": [5.4, 0.036, 1.7, 0.18, 8.2], "120 to 140": [5.2, 0.026, 1.2, 0.14, 9.9], "140 to 160": [5.4, 0.023, 1.1, 0.1, 9.2], "160 to 180": [6.0, 0.015, 0.8, 0.09, 10.4], "180 to 200": [7.1, 0.016, 1.0, 0.1, 11.7], "200 to 220": [7.8, 0.018, 1.2, 0.11, 9.2], "220 to 240": [5.9, 0.012, 0.6, 0.08, 6.5], "240 to 260": [2.4, 0.007, 0.1, 0.06, 2.7], "260 to 280": [0.4, 0.003, 0.0, 0.03, 0.0]}}, "run_times": ["r²SCAN+rVV10 relaxation, perturbation theory and Allen–Feldman sums in our DFT code, 4 runs (98 to 102 atoms): 990 to 3,252 s each on 16 vCPUs (AMD EPYC).", "r²SCAN+rVV10 relaxation, perturbation theory with a field and Allen–Feldman sums in our DFT code, 2 runs (98 atoms): 1,078 to 1,243 s each on 16 vCPUs (AMD EPYC)."]}